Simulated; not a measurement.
{"formula": "Mg3Nb6O11", "space_group": "P-3m1", "property": "self-trapping of a carrier as a small polaron", "of": {"carrier": "electron"}, "method": {"name": "r²SCAN supercell at one k-point, searched from several distortions in PBEsol, with the carrier's self-interaction avoided by taking its energy from an orbital of the distorted, neutral cell and its forces from a run with a twentieth of it, and corrected for the cell's size", "program": "VASP 6.6.1, with our DFT code for the permittivities, and pydefect 0.10.1 for the correction", "known_error": "In 34 cases in oxides and halides, of which only three were free holes, it agreed with measurement on whether a carrier traps itself."}, "caution": "Some of these results are doubtful; see the notes after them.", "values": {"trapping_energy_eV": null}, "structure": {"cell": {"a": 6.049, "c": 7.467}, "sites": [["Mg", "1a", 0, 0, 0], ["Mg", "2d", "1/3", "2/3", 0.0765], ["Nb", "6i", 0.1544, 0.8456, 0.653], ["O", "2d", "1/3", "2/3", 0.8123], ["O", "3f", 0.5, 0, 0.5], ["O", "6i", 0.1559, 0.8441, 0.1733]], "relaxed_in": "r²SCAN", "starting_structure": "a measured one from the Crystallography Open Database"}, "ground_state": {"method": "r²SCAN", "program": "our DFT code", "energy_above_hull_meV_per_atom": 0, "magnetic_order": "none"}, "notes_on_the_results": {"notes": ["The supercell has 60 atoms, and its images lie 9.6 Å apart. In that cell, at one mean-value k-point, away from Γ, VASP relaxed two starting distortions with PBEsol. In r²SCAN, at that k-point, the undistorted cell's lowest empty orbital is 83% on Nb and 16% on O, counting only what lies within spheres about the atoms, which would miss much of it if it is s-like. The electron's level is the energy of the lowest empty orbital of the distorted, neutral cell.", "Self-trapping energy: not settled, since from one starting structure its level reached the other band edge, which a semilocal gap puts too near, and the method can't follow it there.", "The remaining notes are on the crystal's structure and ground state.", "At its size, the gap in r²SCAN is typically 20 to 40% too narrow, by our tests, and can be under half the real one."]}, "run_times": {"this_property": ["Our DFT code, r²SCAN single point (20 atoms, 36 k-points): 5 s on 4 vCPUs (Intel Xeon 6975P-C).", "Our DFT code, r²SCAN DFPT Γ-point phonons, permittivity and Born charges with their ground state (20 atoms, 5×5×5 k-mesh, 5×5×5 k-mesh for the density and further k-points of its own for the field's response): 3.2 min on 4 vCPUs (Intel Xeon Platinum 8488C)."]}}